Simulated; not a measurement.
{"series": "I on O in ZnO", "what_changes": "the dopant's concentration, and with it the shape of its ordered array", "about": "These values are gathered from the members' own records, and the series may have further members that aren't given here. A pair of members is compared in the methods that have both. The methods disagree on it if two put it in opposite orders, each by more than any stated margin, and it's otherwise too close to tell if one is within that margin. Signs are counted likewise. A percentage is null where the mean size is within the margin. Agreement between methods doesn't show that they're right.", "quantities": [{"quantity": "free electrons for each dopant, with holes negative", "methods_and_checks": ["Plane-wave PAW calculations in VASP 6.6.1 (our patched build) of ordered supercells with the undoped lattice, on r²SCAN's structures (with rVV10 in a layered host), with no spin–orbit coupling. Our own script unfolds their bands onto the host's."], "members": [{"member": "1.39% of the O sites (5.9×10²⁰ cm⁻³)", "r²SCAN": 1.0, "TASK": 1.0, "LAK": 1.0}, {"member": "2.78% of the O sites (1.2×10²¹ cm⁻³)", "HSE06": 1.0, "r²SCAN": 1.0, "TASK": 1.0, "LAK": 1.0}, {"member": "6.25% of the O sites (2.6×10²¹ cm⁻³)", "note": "The dopant's neighbours lie only 2.63 Å from the next dopant's, so this structure and its levels may be peculiar to this array. In HSE06, r²SCAN, TASK and LAK its effect on the Fermi level is uncertain. In HSE06 a band edge isn't well defined. In HSE06, TASK and LAK it mixes so much with the band that its mass is rough.", "HSE06": 1.0, "r²SCAN": 1.0, "TASK": 1.0, "LAK": 1.0}], "agreement": {"margin": 0.15, "all methods": {"on_each_member's_sign": {"agree": 3, "disagree": 0}, "on_each_pair's_order": {"agree": 0, "disagree": 0, "too_close_to_tell": 3}}, "TASK against r²SCAN": {"on_each_member's_sign": {"agree": 3, "disagree": 0}, "on_each_pair's_order": {"agree": 0, "disagree": 0, "too_close_to_tell": 3}, "mean_difference": 0.0, "mean_absolute_difference_as_percent_of_the_mean_size": 0.0, "mean_absolute_difference_in_changes_between_members_as_percent_of_their_mean_size": null}, "LAK against r²SCAN": {"on_each_member's_sign": {"agree": 3, "disagree": 0}, "on_each_pair's_order": {"agree": 0, "disagree": 0, "too_close_to_tell": 3}, "mean_difference": 0.0, "mean_absolute_difference_as_percent_of_the_mean_size": 0.0, "mean_absolute_difference_in_changes_between_members_as_percent_of_their_mean_size": null}, "HSE06 against r²SCAN": {"on_each_member's_sign": {"agree": 2, "disagree": 0}, "on_each_pair's_order": {"agree": 0, "disagree": 0, "too_close_to_tell": 1}, "mean_difference": 0.0, "mean_absolute_difference_as_percent_of_the_mean_size": 0.0, "mean_absolute_difference_in_changes_between_members_as_percent_of_their_mean_size": null}}}, {"quantity": "the change in the gap between the host's band edges, at the undoped lattice, in eV", "methods_and_checks": ["Plane-wave PAW calculations in VASP 6.6.1 (our patched build) of ordered supercells with the undoped lattice, on r²SCAN's structures (with rVV10 in a layered host), with no spin–orbit coupling. Our own script unfolds their bands onto the host's. None of these functionals has the carriers' dynamical screening, which narrows a real doped crystal's gap, and only the hybrid has part of their exchange. The gap's narrowing by carriers missed our check: for Si in β-Ga₂O₃ and Zn in GaAs, HSE06 gave only about 12% of that inferred from measurements, and the meta-GGAs about 5%. For 11 isovalent dopants in tetrahedral hosts and In₂O₃, HSE06's change of gap, with the lattice free, always had the measured sign, and a median error of 0.02 eV, or 18% (15 to 34% in the meta-GGAs). It missed our check on the differences between one host's dopants. The array's shape matters. For 147 dopants in two shapes of cell, scaled to one concentration, r²SCAN's change of gap differed by a median of 0.012 eV (28% of it), and for one in ten by over 0.04 eV, or more than its own size. The edges are the host's own, at Γ and at Γ, and each is the mean of any states that the dopant splits, at one k-point of the cell. Its own states, a split-off one or another valley may lie further into the gap."], "members": [{"member": "1.39% of the O sites (5.9×10²⁰ cm⁻³)", "r²SCAN": 0.011, "TASK": -0.021, "LAK": 0.022}, {"member": "2.78% of the O sites (1.2×10²¹ cm⁻³)", "HSE06": -0.151, "r²SCAN": 0.007, "TASK": -0.058, "LAK": 0.024}, {"member": "6.25% of the O sites (2.6×10²¹ cm⁻³)", "note": "The dopant's neighbours lie only 2.63 Å from the next dopant's, so this structure and its levels may be peculiar to this array. In HSE06, r²SCAN, TASK and LAK its effect on the Fermi level is uncertain. In HSE06 a band edge isn't well defined. In HSE06, TASK and LAK it mixes so much with the band that its mass is rough.", "r²SCAN": -0.137, "TASK": -0.309, "LAK": -0.122}], "agreement": {"margin": 0.01, "all methods": {"on_each_member's_sign": {"agree": 1, "disagree": 2}, "on_each_pair's_order": {"agree": 2, "disagree": 0, "too_close_to_tell": 1}}, "TASK against r²SCAN": {"on_each_member's_sign": {"agree": 1, "disagree": 1, "too_close_to_tell": 1}, "on_each_pair's_order": {"agree": 2, "disagree": 0, "too_close_to_tell": 1}, "mean_difference": -0.0897, "mean_absolute_difference_as_percent_of_the_mean_size": 173.5, "mean_absolute_difference_in_changes_between_members_as_percent_of_their_mean_size": 94.6}, "LAK against r²SCAN": {"on_each_member's_sign": {"agree": 2, "disagree": 0, "too_close_to_tell": 1}, "on_each_pair's_order": {"agree": 2, "disagree": 0, "too_close_to_tell": 1}, "mean_difference": 0.0143, "mean_absolute_difference_as_percent_of_the_mean_size": 27.7, "mean_absolute_difference_in_changes_between_members_as_percent_of_their_mean_size": 4.1}}}, {"quantity": "the change in the gap once the lattice is free, in eV", "methods_and_checks": ["Plane-wave PAW calculations in VASP 6.6.1 (our patched build) of ordered supercells with the undoped lattice, on r²SCAN's structures (with rVV10 in a layered host), with no spin–orbit coupling. Our own script unfolds their bands onto the host's. None of these functionals has the carriers' dynamical screening, which narrows a real doped crystal's gap, and only the hybrid has part of their exchange. The gap's narrowing by carriers missed our check: for Si in β-Ga₂O₃ and Zn in GaAs, HSE06 gave only about 12% of that inferred from measurements, and the meta-GGAs about 5%. For 11 isovalent dopants in tetrahedral hosts and In₂O₃, HSE06's change of gap, with the lattice free, always had the measured sign, and a median error of 0.02 eV, or 18% (15 to 34% in the meta-GGAs). It missed our check on the differences between one host's dopants. The array's shape matters. For 147 dopants in two shapes of cell, scaled to one concentration, r²SCAN's change of gap differed by a median of 0.012 eV (28% of it), and for one in ten by over 0.04 eV, or more than its own size. The edges are the host's own, at Γ and at Γ, and each is the mean of any states that the dopant splits, at one k-point of the cell. Its own states, a split-off one or another valley may lie further into the gap. To that is added the undoped host's change of gap, in r²SCAN, under the strain that would free the doped cell."], "members": [{"member": "1.39% of the O sites (5.9×10²⁰ cm⁻³)", "r²SCAN": -0.011, "TASK": -0.043, "LAK": 0.0}, {"member": "2.78% of the O sites (1.2×10²¹ cm⁻³)", "HSE06": -0.195, "r²SCAN": -0.037, "TASK": -0.102, "LAK": -0.02}, {"member": "6.25% of the O sites (2.6×10²¹ cm⁻³)", "note": "The dopant's neighbours lie only 2.63 Å from the next dopant's, so this structure and its levels may be peculiar to this array. In HSE06, r²SCAN, TASK and LAK its effect on the Fermi level is uncertain. In HSE06 a band edge isn't well defined. In HSE06, TASK and LAK it mixes so much with the band that its mass is rough.", "r²SCAN": -0.24, "TASK": -0.412, "LAK": -0.226}], "agreement": {"margin": 0.01, "all methods": {"on_each_member's_sign": {"agree": 2, "disagree": 0, "too_close_to_tell": 1}, "on_each_pair's_order": {"agree": 3, "disagree": 0}}, "TASK against r²SCAN": {"on_each_member's_sign": {"agree": 3, "disagree": 0}, "on_each_pair's_order": {"agree": 3, "disagree": 0}, "mean_difference": -0.0897, "mean_absolute_difference_as_percent_of_the_mean_size": 93.4, "mean_absolute_difference_in_changes_between_members_as_percent_of_their_mean_size": 61.1}, "LAK against r²SCAN": {"on_each_member's_sign": {"agree": 2, "disagree": 0, "too_close_to_tell": 1}, "on_each_pair's_order": {"agree": 3, "disagree": 0}, "mean_difference": 0.014, "mean_absolute_difference_as_percent_of_the_mean_size": 14.6, "mean_absolute_difference_in_changes_between_members_as_percent_of_their_mean_size": 2.6}}}, {"quantity": "the Fermi level's depth into the conduction band, in eV", "methods_and_checks": ["Plane-wave PAW calculations in VASP 6.6.1 (our patched build) of ordered supercells with the undoped lattice, on r²SCAN's structures (with rVV10 in a layered host), with no spin–orbit coupling. Our own script unfolds their bands onto the host's. The rise of the absorption edge, or of the Fermi level over the valence edge, missed our check: for 10 donors in oxides and GaN, HSE06's was always above the measured one, by a median of 0.24 eV, or 82%, and the meta-GGAs' by 0.23 to 0.29 eV. It had the right order in 39 of the 41 pairs of one lab's samples that differ by over 0.05 eV. Between two shapes of cell, for 120 donors and acceptors in r²SCAN, the dopant's effect on the Fermi level differed by a median of 0.006 eV (2% of its depth), and for one in ten by over 0.04 eV (9%). Its effect on the mass differed by under 4% of the mass for nine in ten."], "members": [{"member": "1.39% of the O sites (5.9×10²⁰ cm⁻³)", "r²SCAN": 0.868, "TASK": 0.791, "LAK": 0.832}, {"member": "2.78% of the O sites (1.2×10²¹ cm⁻³)", "HSE06": 1.204, "r²SCAN": 1.209, "TASK": 1.135, "LAK": 1.171}, {"member": "6.25% of the O sites (2.6×10²¹ cm⁻³)", "note": "The dopant's neighbours lie only 2.63 Å from the next dopant's, so this structure and its levels may be peculiar to this array. In HSE06, r²SCAN, TASK and LAK its effect on the Fermi level is uncertain. In HSE06 a band edge isn't well defined. In HSE06, TASK and LAK it mixes so much with the band that its mass is rough.", "HSE06": 1.683, "r²SCAN": 1.632, "TASK": 1.518, "LAK": 1.581}], "agreement": {"margin": 0.03, "all methods": {"on_each_member's_sign": {"agree": 3, "disagree": 0}, "on_each_pair's_order": {"agree": 3, "disagree": 0}}, "TASK against r²SCAN": {"on_each_member's_sign": {"agree": 3, "disagree": 0}, "on_each_pair's_order": {"agree": 3, "disagree": 0}, "mean_difference": -0.0883, "mean_absolute_difference_as_percent_of_the_mean_size": 7.1, "mean_absolute_difference_in_changes_between_members_as_percent_of_their_mean_size": 5.2}, "LAK against r²SCAN": {"on_each_member's_sign": {"agree": 3, "disagree": 0}, "on_each_pair's_order": {"agree": 3, "disagree": 0}, "mean_difference": -0.0417, "mean_absolute_difference_as_percent_of_the_mean_size": 3.4, "mean_absolute_difference_in_changes_between_members_as_percent_of_their_mean_size": 2.0}, "HSE06 against r²SCAN": {"on_each_member's_sign": {"agree": 2, "disagree": 0}, "on_each_pair's_order": {"agree": 1, "disagree": 0}, "mean_difference": 0.023, "mean_absolute_difference_as_percent_of_the_mean_size": 2.0, "mean_absolute_difference_in_changes_between_members_as_percent_of_their_mean_size": 13.2}}}, {"quantity": "the electrons' optical mass, in free electron masses", "methods_and_checks": ["Plane-wave PAW calculations in VASP 6.6.1 (our patched build) of ordered supercells with the undoped lattice, on r²SCAN's structures (with rVV10 in a layered host), with no spin–orbit coupling. Our own script unfolds their bands onto the host's. The masses missed our check against measured plasma energies: for 10 pairs of host and dopant, HSE06's median error was 32%, and the meta-GGAs' 19 to 34%. In HSE06, Mo in In₂O₃ got no mass, and counts as a miss. P in Ge was within 1%, Sn in In₂O₃ about 10% too light, C in GaAs 45% too heavy, and Nb in SrTiO₃ 65% too light. Two labs' masses for Al in ZnO themselves differ by a factor of 1.8. Between two shapes of cell, for 120 donors and acceptors in r²SCAN, the dopant's effect on the Fermi level differed by a median of 0.006 eV (2% of its depth), and for one in ten by over 0.04 eV (9%). Its effect on the mass differed by under 4% of the mass for nine in ten."], "members": [{"member": "1.39% of the O sites (5.9×10²⁰ cm⁻³)", "r²SCAN": 0.394, "TASK": 0.396, "LAK": 0.397}, {"member": "2.78% of the O sites (1.2×10²¹ cm⁻³)", "HSE06": 0.434, "r²SCAN": 0.467, "TASK": 0.456, "LAK": 0.466}, {"member": "6.25% of the O sites (2.6×10²¹ cm⁻³)", "note": "The dopant's neighbours lie only 2.63 Å from the next dopant's, so this structure and its levels may be peculiar to this array. In HSE06, r²SCAN, TASK and LAK its effect on the Fermi level is uncertain. In HSE06 a band edge isn't well defined. In HSE06, TASK and LAK it mixes so much with the band that its mass is rough.", "HSE06": 0.545, "r²SCAN": 0.604, "TASK": 0.591, "LAK": 0.601}], "agreement": {"margin": 0.04, "all methods": {"on_each_member's_sign": {"agree": 3, "disagree": 0}, "on_each_pair's_order": {"agree": 3, "disagree": 0}}, "TASK against r²SCAN": {"on_each_member's_sign": {"agree": 3, "disagree": 0}, "on_each_pair's_order": {"agree": 3, "disagree": 0}, "mean_difference": -0.00733, "mean_absolute_difference_as_percent_of_the_mean_size": 1.8, "mean_absolute_difference_in_changes_between_members_as_percent_of_their_mean_size": 7.1}, "LAK against r²SCAN": {"on_each_member's_sign": {"agree": 3, "disagree": 0}, "on_each_pair's_order": {"agree": 3, "disagree": 0}, "mean_difference": -0.000333, "mean_absolute_difference_as_percent_of_the_mean_size": 0.5, "mean_absolute_difference_in_changes_between_members_as_percent_of_their_mean_size": 2.9}, "HSE06 against r²SCAN": {"on_each_member's_sign": {"agree": 2, "disagree": 0}, "on_each_pair's_order": {"agree": 1, "disagree": 0}, "mean_difference": -0.046, "mean_absolute_difference_as_percent_of_the_mean_size": 8.6, "mean_absolute_difference_in_changes_between_members_as_percent_of_their_mean_size": 19.0}}}, {"quantity": "the electrons' optical mass over that of the undoped host's rigid bands with as many, less one, in %", "methods_and_checks": ["Plane-wave PAW calculations in VASP 6.6.1 (our patched build) of ordered supercells with the undoped lattice, on r²SCAN's structures (with rVV10 in a layered host), with no spin–orbit coupling. Our own script unfolds their bands onto the host's. Between two shapes of cell, for 120 donors and acceptors in r²SCAN, the dopant's effect on the Fermi level differed by a median of 0.006 eV (2% of its depth), and for one in ten by over 0.04 eV (9%). Its effect on the mass differed by under 4% of the mass for nine in ten."], "members": [{"member": "1.39% of the O sites (5.9×10²⁰ cm⁻³)", "r²SCAN": 0.0, "TASK": 0.0, "LAK": 0.0}, {"member": "2.78% of the O sites (1.2×10²¹ cm⁻³)", "HSE06": -3.0, "r²SCAN": -1.0, "TASK": -1.0, "LAK": -1.0}, {"member": "6.25% of the O sites (2.6×10²¹ cm⁻³)", "note": "The dopant's neighbours lie only 2.63 Å from the next dopant's, so this structure and its levels may be peculiar to this array. In HSE06, r²SCAN, TASK and LAK its effect on the Fermi level is uncertain. In HSE06 a band edge isn't well defined. In HSE06, TASK and LAK it mixes so much with the band that its mass is rough.", "HSE06": -1.0, "r²SCAN": 3.0, "TASK": 6.0, "LAK": 4.0}], "agreement": {"margin": 8.0, "all methods": {"on_each_member's_sign": {"agree": 0, "disagree": 0, "too_close_to_tell": 3}, "on_each_pair's_order": {"agree": 0, "disagree": 0, "too_close_to_tell": 3}}, "TASK against r²SCAN": {"on_each_member's_sign": {"agree": 0, "disagree": 0, "too_close_to_tell": 3}, "on_each_pair's_order": {"agree": 0, "disagree": 0, "too_close_to_tell": 3}, "mean_difference": 1.0, "mean_absolute_difference_as_percent_of_the_mean_size": null, "mean_absolute_difference_in_changes_between_members_as_percent_of_their_mean_size": null}, "LAK against r²SCAN": {"on_each_member's_sign": {"agree": 0, "disagree": 0, "too_close_to_tell": 3}, "on_each_pair's_order": {"agree": 0, "disagree": 0, "too_close_to_tell": 3}, "mean_difference": 0.333, "mean_absolute_difference_as_percent_of_the_mean_size": null, "mean_absolute_difference_in_changes_between_members_as_percent_of_their_mean_size": null}, "HSE06 against r²SCAN": {"on_each_member's_sign": {"agree": 0, "disagree": 0, "too_close_to_tell": 2}, "on_each_pair's_order": {"agree": 0, "disagree": 0, "too_close_to_tell": 1}, "mean_difference": -3.0, "mean_absolute_difference_as_percent_of_the_mean_size": null, "mean_absolute_difference_in_changes_between_members_as_percent_of_their_mean_size": null}}}, {"quantity": "the rise of the vertical absorption edge with electrons, at the undoped lattice, in eV", "methods_and_checks": ["Plane-wave PAW calculations in VASP 6.6.1 (our patched build) of ordered supercells with the undoped lattice, on r²SCAN's structures (with rVV10 in a layered host), with no spin–orbit coupling. Our own script unfolds their bands onto the host's. None of these functionals has the carriers' dynamical screening, which narrows a real doped crystal's gap, and only the hybrid has part of their exchange. The rise of the absorption edge, or of the Fermi level over the valence edge, missed our check: for 10 donors in oxides and GaN, HSE06's was always above the measured one, by a median of 0.24 eV, or 82%, and the meta-GGAs' by 0.23 to 0.29 eV. It had the right order in 39 of the 41 pairs of one lab's samples that differ by over 0.05 eV."], "members": [{"member": "1.39% of the O sites (5.9×10²⁰ cm⁻³)", "r²SCAN": 0.965, "TASK": 0.858, "LAK": 0.939}, {"member": "2.78% of the O sites (1.2×10²¹ cm⁻³)", "HSE06": 1.194, "r²SCAN": 1.35, "TASK": 1.215, "LAK": 1.328}, {"member": "6.25% of the O sites (2.6×10²¹ cm⁻³)", "note": "The dopant's neighbours lie only 2.63 Å from the next dopant's, so this structure and its levels may be peculiar to this array. In HSE06, r²SCAN, TASK and LAK its effect on the Fermi level is uncertain. In HSE06 a band edge isn't well defined. In HSE06, TASK and LAK it mixes so much with the band that its mass is rough.", "r²SCAN": 1.72, "TASK": 1.441, "LAK": 1.683}], "agreement": {"margin": 0.03, "all methods": {"on_each_member's_sign": {"agree": 3, "disagree": 0}, "on_each_pair's_order": {"agree": 3, "disagree": 0}}, "TASK against r²SCAN": {"on_each_member's_sign": {"agree": 3, "disagree": 0}, "on_each_pair's_order": {"agree": 3, "disagree": 0}, "mean_difference": -0.174, "mean_absolute_difference_as_percent_of_the_mean_size": 12.9, "mean_absolute_difference_in_changes_between_members_as_percent_of_their_mean_size": 22.8}, "LAK against r²SCAN": {"on_each_member's_sign": {"agree": 3, "disagree": 0}, "on_each_pair's_order": {"agree": 3, "disagree": 0}, "mean_difference": -0.0283, "mean_absolute_difference_as_percent_of_the_mean_size": 2.1, "mean_absolute_difference_in_changes_between_members_as_percent_of_their_mean_size": 2.0}}}, {"quantity": "the lattice's mean linear strain over the dopants' density, in Å³", "methods_and_checks": ["r²SCAN in VASP 6.6.1 (our patched build): the stress of an ordered supercell, relaxed at the undoped lattice, over the host's stiffness. Against measured lattices, for 17 dopants in Si, Ge, diamond, GaAs, GaSb and two oxides, the median error in the strain over the dopants' density was 0.25 Å³, or 9%, with every sign right, which passed our check. In those oxides, Nb's in SrTiO₃ was 1% too large, and Sn's in In₂O₃ 37% too small. It has no layered host."], "members": [{"member": "1.39% of the O sites (5.9×10²⁰ cm⁻³)", "r²SCAN": 7.89}, {"member": "2.78% of the O sites (1.2×10²¹ cm⁻³)", "r²SCAN": 8.03}, {"member": "6.25% of the O sites (2.6×10²¹ cm⁻³)", "note": "The dopant's neighbours lie only 2.63 Å from the next dopant's, so this structure and its levels may be peculiar to this array. In HSE06, r²SCAN, TASK and LAK its effect on the Fermi level is uncertain. In HSE06 a band edge isn't well defined. In HSE06, TASK and LAK it mixes so much with the band that its mass is rough.", "r²SCAN": 8.22}]}]}